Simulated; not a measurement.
{"formula": "Hf3Rh4As4", "space_group": "Pm", "property": "orbital make-up of the electronic states", "method": {"name": "r²SCAN, with Löwdin's projections of the states", "program": "our DFT code", "known_error": "In our tests on 61 crystals, our DFT code and VASP agreed within 0.05 eV on a centre and 1 point on a share nine times in ten, but another choice of orbitals often changes a share by 10 to 60% of itself, and typically moves a centre by 0.1 eV, or by 0.3 for an early metal's d and 0.7 for a metal's p."}, "notes": ["Our DFT code projects the states on free atoms' orbitals, made orthogonal by Löwdin's method, and our own script averages over energy, so counts and shares are approximate.", "A shell's centre is the mean energy of the middle 80% of its filled states, over all its element's atoms, and its marks are the means around their 10% and 90% points. Its count includes its share of the bonds, so a formally empty shell has one too.", "Energies are from the Fermi level, and states are counted down to −12 eV, or −17 for Hf 5d, As 4s and As 4p. A shell may have gaps between its marks, so its centre is a mean and needn't be a level. Weight in a distant band can pull a mark far out, and the centre too.", "Densities of states are of both spins, and are converged to about 5%, except beside narrow peaks and in dips. Those at the Fermi level are averaged over about 0.1 eV, so beside a steep edge they take in its tail.", "The rest of the states lies in shells that aren't named, such as most elements' outer s, or in no orbital, as between the atoms. Most metals' empty p shells aren't projected on, so their neighbours' counts and shares take in part of that weight.", "These states are calculated without spin–orbit coupling, which would split Hf 5d."], "structure": {"cell": {"a": 6.411, "b": 3.952, "c": 7.479, "beta": 90.64}, "sites": [["Hf", "1a", 0, 0, 0], ["Hf", "1a", 0.4892, 0, 0.85], ["Hf", "1b", 0.5524, 0.5, 0.4809], ["Rh", "1a", 0.3973, 0, 0.2268], ["Rh", "1a", 0.8721, 0, 0.6193], ["Rh", "1b", 0.1979, 0.5, 0.7366], ["Rh", "1b", 0.6811, 0.5, 0.1076], ["As", "1a", 0.2461, 0, 0.5306], ["As", "1a", 0.785, 0, 0.3008], ["As", "1b", 0.2778, 0.5, 0.069], ["As", "1b", 0.7949, 0.5, 0.7932]], "relaxed_in": "r²SCAN", "starting_structure": "a calculated one from the Open Quantum Materials Database"}, "values": {"filled_shells": {"Hf 5d": {"electrons_per_atom": 3.0, "centre_eV": -3.02, "lower_mark_eV": null, "upper_mark_eV": -0.5}, "Rh 4d": {"electrons_per_atom": 8.3, "centre_eV": -3.03, "lower_mark_eV": -5.4, "upper_mark_eV": -1.1}, "As 4s": {"electrons_per_atom": 1.5, "centre_eV": -12.25, "lower_mark_eV": -13.1, "upper_mark_eV": -7.6}, "As 4p": {"electrons_per_atom": 3.6, "centre_eV": -4.47, "lower_mark_eV": -6.5, "upper_mark_eV": -1.2}}, "states_at_the_fermi_level_per_eV_per_atom": 0.68, "mean_states_per_eV_per_atom_in_ranges_from_the_fermi_level": {"−1.5 to 0 eV": 0.58, "−0.3 to 0 eV": 0.53, "0 to 0.3 eV": 0.68, "0 to 1.5 eV": 0.42}, "shares_at_the_fermi_level_percent": {"Rh 4d": 45, "Hf 5d": 30, "As 4p": 19, "As 4s": 1, "the rest": 5}, "states_at_the_fermi_level_per_eV_per_atom_of_its_element": {"Hf 5d": 0.74, "Rh 4d": 0.84, "As 4s": 0.026, "As 4p": 0.35}}, "ground_state": {"method": "r²SCAN", "program": "our DFT code", "energy_above_hull_meV_per_atom": 88, "magnetic_order": "none"}, "notes_on_the_results": {"notes": ["Part of Hf 5d lies far down, among the s bands, which pull its lower mark down to −8.1 eV, so that isn't given as a value.", "Within 1.5 eV of the Fermi level the density of states, per eV and atom and averaged over about 0.1 eV, is highest (0.90) at the lower end of that range. Within 1.5 eV of the Fermi level it is lowest (0.18) at +0.85 eV."]}, "run_times": {"this_property": ["Our DFT code, r²SCAN single point with density of states (11 atoms, 270 k-points, 1,530-point k-mesh for the density of states): 1.9 min on 16 vCPUs (Intel Xeon)."]}}